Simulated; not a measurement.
{"formula": "Nb3WTe7Se", "space_group": "R3m", "property": "magnetic ground state among collinear orders", "method": {"name": "r²SCAN+rVV10", "program": "dft", "known_error": "On metals with no moment on V to Ni or in an f shell in our tests, it told rightly whether a magnet has a net moment or is an antiferromagnet in 4 of 7, gave moments to 7 of 18 that have no magnetic order, and made weak magnets' moments several times too large. Its competing phases and elements may have used any of our builds. Put on one zero, their energies agreed within 0.13 meV per atom in nine of ten, but about one magnetic run in fifty ended in another state."}, "notes": ["The moments are spins alone, and a site's is that within a sphere whose radius is about 0.4 of its atom's shortest bond.", "A label such as Nb1 counts that element's sites, in the structure's order.", "The values with spin–orbit coupling rest on a further run, with no atom moved and the spins started along c. All the others leave it out.", "r²SCAN+rVV10 can give a metal moments that are too large, or that the real one lacks, and can choose the wrong order."], "caution": "Some of these results are doubtful; see the notes after them.", "values": {"magnetic_order": "ferrimagnetic", "kind_of_order_is_decided_in_this_method": false, "net_moment_μB_per_formula_unit": 0.85, "magnetisation_T": 0.031, "site_moments_μB": {"Nb1": -0.56, "Nb2": 0.56, "Nb3": 0.57}, "spin_polarisation_at_fermi_level_percent": -12, "with_spin_orbit": {"sizes_of_spin_moments_μB": {"Nb": 0.49}, "net_spin_moment_μB_per_formula_unit": 0.76}, "without_it_on_the_same_k_points": {"sizes_of_spin_moments_μB": {"Nb": 0.49}, "net_spin_moment_μB_per_formula_unit": 0.77}, "list_of_orders": [{"order": "spins opposed in 1/3 of the Nb1–Nb1 pairs at 3.62 Å, 1/3 of the Nb1–Nb2 pairs at 7.36 Å, 1/3 of the Nb2–Nb3 pairs at 7.37 Å and 2/3 of the Nb1–Nb3 pairs at 13.86 Å (0.2 to 0.6 μB on Nb)", "energy_meV_per_magnetic_atom": -0.9}, {"order": "spins opposed in none of the Nb1–Nb1 pairs at 3.62 Å, all of the Nb1–Nb2 pairs at 7.36 Å, all of the Nb2–Nb3 pairs at 7.37 Å and all of the Nb1–Nb3 pairs at 13.86 Å", "energy_meV_per_magnetic_atom": -0.8}, {"order": "spins opposed in none of the Nb1–Nb1 pairs at 3.62 Å, all of the Nb1–Nb2 pairs at 7.36 Å, none of the Nb2–Nb3 pairs at 7.37 Å and none of the Nb1–Nb3 pairs at 13.86 Å", "energy_meV_per_magnetic_atom": -0.7}, {"order": "the ground state's order (spins opposed in none of the Nb1–Nb1 pairs at 3.62 Å, all of the Nb1–Nb2 pairs at 7.36 Å, none of the Nb2–Nb3 pairs at 7.37 Å and all of the Nb1–Nb3 pairs at 13.86 Å)", "energy_meV_per_magnetic_atom": -0.4}, {"order": "parallel spins", "energy_meV_per_magnetic_atom": 0}]}, "structure": {"cell": {"a": 3.623, "c": 83.566}, "sites": [["Nb", "3a", 0, 0, 0], ["Nb", "3a", 0, 0, 0.2486], ["Nb", "3a", 0, 0, 0.4974], ["W", "3a", 0, 0, 0.7457], ["Te", "3a", 0, 0, 0.1418], ["Te", "3a", 0, 0, 0.1861], ["Te", "3a", 0, 0, 0.4337], ["Te", "3a", 0, 0, 0.6445], ["Te", "3a", 0, 0, 0.6888], ["Te", "3a", 0, 0, 0.893], ["Te", "3a", 0, 0, 0.9374], ["Se", "3a", 0, 0, 0.3939]], "relaxed_in": "r²SCAN+rVV10", "starting_structure": "a calculated one, made by putting other elements into a structure from the Materials Project or the Crystallography Open Database and relaxing it with the learned potential PET-OMat"}, "ground_state": {"method": "r²SCAN+rVV10", "program": "dft", "energy_above_hull_meV_per_atom": 45}, "notes_on_the_results": {"notes": ["By their coarse meshes of k-points, the list's energies can be several meV off.", "The polarisation is averaged over about 0.1 eV, and is negative since it favours the minority spin.", "The magnetic order is undecided, since the lowest states are too close to rank with confidence. One of them has opposed spins and no net moment, and the values are for another. Spins are parallel out to 7.37 Å, and opposed in all of the Nb1–Nb2 pairs at 7.38 Å and in none of the Nb2–Nb3 pairs at 8.21 Å.", "No state is clearly lower than this one, of those found from 18 collinear starts. The list's distances and energies, per Nb, are from rougher runs with fewer k-points, on the structure relaxed from parallel spins. With the two compared states relaxed and with the full k-points, this state lies 0.5 meV per Nb below parallel spins. The list leaves out further states, from −0.4 up."]}}